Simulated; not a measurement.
{"formula": "RbRu(SO4)2", "space_group": "C2/m", "property": "orbital make-up of the electronic states", "method": {"name": "r²SCAN, with Löwdin's projections of the states", "program": "our DFT code", "known_error": "In our tests on 61 crystals, our DFT code and VASP agreed within 0.05 eV on a centre and 1 point on a share nine times in ten, but another choice of orbitals often changes a share by 10 to 60% of itself, and typically moves a centre by 0.1 eV, or by 0.3 for an early metal's d and 0.7 for a metal's p."}, "notes": ["Our DFT code projects the states on free atoms' orbitals, made orthogonal by Löwdin's method, and our own script averages over energy, so counts and shares are approximate.", "A shell's centre is the mean energy of the middle 80% of its filled states, over all its element's atoms, and its marks are the means around their 10% and 90% points. Its count includes its share of the bonds, so a formally empty shell has one too.", "What a shell has below the lowest energy that is counted, as in the 2s bands of N, O and F, is left out, so its count can be short.", "Energies are from the valence-band top, and states are counted down to −12 eV, or −17 for Rb 4p. A shell may have gaps between its marks, so its centre is a mean and needn't be a level. Weight in a distant band can pull a mark far out, and the centre too.", "The shares of the highest filled and the lowest empty state are means over any states that are degenerate with them. Those within 0.3 eV can differ, since a flatter band nearby can outweigh that state.", "The rest of the states lies in shells that aren't named, such as most elements' outer s, or in no orbital, as between the atoms. Most metals' empty p shells aren't projected on, so their neighbours' counts and shares take in part of that weight.", "These states are calculated without spin–orbit coupling, which would split Rb 4p.", "The remaining notes are on the crystal's structure and ground state.", "r²SCAN can choose the wrong magnetic order, or give one to a crystal that really has none."], "caution": "The crystal's structure or ground state is in some doubt; see the notes after the results.", "values": {"filled_shells": {"Rb 4p": {"electrons_per_atom": 6.0, "centre_eV": -9.96, "lower_mark_eV": -10.0, "upper_mark_eV": -9.6}, "Ru 4d": {"electrons_per_atom": 6.2, "centre_eV": -2.3, "lower_mark_eV": -7.9, "upper_mark_eV": -0.3}, "S 3p": {"electrons_per_atom": 1.2, "centre_eV": -8.23, "lower_mark_eV": -9.4, "upper_mark_eV": -4.9}, "O 2p": {"electrons_per_atom": 4.9, "centre_eV": -5.07, "lower_mark_eV": -9.3, "upper_mark_eV": -2.6}}, "shares_within_0.3_eV_of_the_valence_band_top_percent": {"Ru 4d": 73, "O 2p": 25, "S 3p": 1, "the rest": 2}, "shares_within_0.3_eV_of_the_conduction_band_bottom_percent": {"Ru 4d": 78, "O 2p": 19, "S 3p": 1, "the rest": 2}, "shares_of_the_highest_filled_state_percent": {"Ru 4d": 68, "O 2p": 30, "the rest": 2}, "shares_of_the_lowest_empty_state_percent": {"Ru 4d": 78, "O 2p": 18, "S 3p": 1, "the rest": 2}}, "structure": {"cell": {"a": 8.136, "b": 5.196, "c": 8.212, "beta": 95.64}, "sites": [["Rb", "2a", 0, 0, 0], ["Ru", "2c", 0, 0, 0.5], ["S", "4i", 0.3786, 0, 0.6893], ["O", "4i", 0.2538, 0, 0.5475], ["O", "4i", 0.317, 0, 0.8487], ["O", "8j", 0.0106, 0.2686, 0.3216]], "relaxed_in": "r²SCAN", "starting_structure": "a calculated one, made by putting other elements into a structure from the Materials Project or the Crystallography Open Database and relaxing it with the learned potential PET-OMat"}, "ground_state": {"method": "r²SCAN", "program": "our DFT code", "energy_above_hull_meV_per_atom": 0, "magnetic_order": "antiferromagnetic"}, "notes_on_the_results": {"notes": ["The highest energy at which Rb 4p holds most of the states is −9.74 eV, and the next band begins 0.20 eV above that.", "The remaining notes are on the crystal's structure and ground state.", "Without a U, the gap in r²SCAN of a compound with moments on an open d shell can be several times too narrow.", "The ground state leaves out spin–orbit coupling, which is strong on Ru, and can change or remove the moments, and with them the order and any gap."]}, "run_times": {"this_property": ["Our DFT code, r²SCAN single point with density of states (24 atoms, 96 k-points, 588-point k-mesh for the density of states, spin-polarised): 2.4 min on 16 vCPUs (Intel Xeon)."]}}